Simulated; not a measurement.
{"series": "interstitial H beside site 233 in a stack of orthorhombic Hf₀.₅Zr₀.₅O₂(100) on amorphous SiO₂, and in stacks of the same bonding, by the share of Zr among Hf and Zr", "what_changes": "the share of Zr among Hf and Zr", "about": "These values are gathered from the members' own records, and the series may have further members that aren't given here. A pair of members is compared in the methods that have both. The methods disagree on it if two put it in opposite orders, each by more than any stated margin, and it's otherwise too close to tell if one is within that margin. Signs are counted likewise. A percentage is null where the mean size is within the margin. Agreement between methods doesn't show that they're right.", "quantities": [{"quantity": "the formation energy of charge −1, in eV, with atoms exchanged with their elements and the Fermi level at the valence edge that each member names", "methods_and_checks": ["Plane-wave PAW DFT, with waves that fade out about a cutoff of 510 eV and end at 561, the one k-point (¼, ¼, ¼) and 0.01 eV of Gaussian smearing. The meta-GGA r²SCAN and the screened hybrid HSE06 each relaxed all the atoms, at a fixed lattice. Each cell is a periodic stack of 200 to 350 atoms or so, and a charge's images are corrected for in a model of layered dielectrics. Each charge has the lowest form that a search found near that site with the charge kept at the defect. Where a level lies outside the stack's gap, one of its charges is only metastable, and may lie several eV over a form that gives its carrier to the bands. A layer's band edges are calculated apart, in the same functional on a k-mesh, and lined up by the potential at its inner atoms. They are the bulk material's, and lack a thin layer's confinement, though a monolayer's are those of the lone sheet. A crystal's have r²SCAN's shift from spin–orbit coupling, which nothing else has, and a glass's lie in the tails of its bands. Against 10 measured levels of dangling bonds at Si and SiC under SiO₂, HSE06 was 0.58 eV off on average (28% of the gap). That failed our check, as it did no better between like cases than predicting no change. On Si its +1/0 levels were on average 0.31 eV too low (28%), and its 0/−1 levels 0.13 eV too high (12%). On SiC those of a C adatom over a second-layer C, which may not be the measured centre, were 2.01 eV too high (62%). Against 46 measured levels of main-group defects in bulk crystals, placed in the middle of such stacks' channels, HSE06 gave a value for 43, and was 0.13 eV off on average (7% of the gap). That missed our marks, but beat predicting no change between like cases. Against 24 measured levels of transition metals placed likewise, HSE06 was 0.18 eV off on average (13% of the gap). That passed our check. Against 9 measured levels in insulators, which are less surely assigned, HSE06 gave a value for 7, and was 0.54 eV off on average (8% of the insulator's calculated gap), mostly too low. That missed our marks, but beat predicting no change between like cases. Against 36 measured valence offsets at insulators, HSE06 was 0.73 eV off on average (36% of their size), mostly too low. That missed our marks, but beat predicting no change between like cases. HSE06's isotropic hyperfine couplings were a median of 22% from 9 measured ones. That missed our marks, but beat predicting no change between like cases."], "members": [{"member": "0%: interstitial H, 0.7 Å into the amorphous SiO₂ from interface 1, orthorhombic HfO₂(100) under amorphous SiO₂ (started beside O233), from the valence edge of orthorhombic HfO₂", "note": "In HSE06's charge 0 the H is no atom or hydride, but still a proton on an anion, and each electron beyond charge +1 lies on the stack's own atoms beside it.", "HSE06": 4.3, "HISS": 4.98, "r²SCAN": 3.4}, {"member": "50%: interstitial H, 0.7 Å into the amorphous SiO₂ from interface 1, orthorhombic Hf₀.₅Zr₀.₅O₂(100) under amorphous SiO₂ (started beside O233), from the valence edge of orthorhombic Hf₀.₅Zr₀.₅O₂", "note": "In HSE06's charge 0 the H is no atom or hydride, but still a proton on an anion, and each electron beyond charge +1 lies on the stack's own atoms beside it.", "HSE06": 4.33, "HISS": 5.01, "r²SCAN": 3.45}], "agreement": {"margin": 0.05, "all methods": {"on_each_member's_sign": {"agree": 2, "disagree": 0}, "on_each_pair's_order": {"agree": 0, "disagree": 0, "too_close_to_tell": 1}}, "HISS against HSE06": {"on_each_member's_sign": {"agree": 2, "disagree": 0}, "on_each_pair's_order": {"agree": 0, "disagree": 0, "too_close_to_tell": 1}, "mean_difference": 0.68, "mean_absolute_difference_as_percent_of_the_mean_size": 15.8, "mean_absolute_difference_in_changes_between_members_as_percent_of_their_mean_size": null}, "r²SCAN against HSE06": {"on_each_member's_sign": {"agree": 2, "disagree": 0}, "on_each_pair's_order": {"agree": 0, "disagree": 0, "too_close_to_tell": 1}, "mean_difference": -0.89, "mean_absolute_difference_as_percent_of_the_mean_size": 20.6, "mean_absolute_difference_in_changes_between_members_as_percent_of_their_mean_size": null}}}, {"quantity": "the formation energy of charge 0, in eV, with atoms exchanged with their elements", "methods_and_checks": ["Plane-wave PAW DFT, with waves that fade out about a cutoff of 510 eV and end at 561, the one k-point (¼, ¼, ¼) and 0.01 eV of Gaussian smearing. The meta-GGA r²SCAN and the screened hybrid HSE06 each relaxed all the atoms, at a fixed lattice. Each cell is a periodic stack of 200 to 350 atoms or so, and a charge's images are corrected for in a model of layered dielectrics. Each charge has the lowest form that a search found near that site with the charge kept at the defect. Where a level lies outside the stack's gap, one of its charges is only metastable, and may lie several eV over a form that gives its carrier to the bands. A layer's band edges are calculated apart, in the same functional on a k-mesh, and lined up by the potential at its inner atoms. They are the bulk material's, and lack a thin layer's confinement, though a monolayer's are those of the lone sheet. A crystal's have r²SCAN's shift from spin–orbit coupling, which nothing else has, and a glass's lie in the tails of its bands. Against 10 measured levels of dangling bonds at Si and SiC under SiO₂, HSE06 was 0.58 eV off on average (28% of the gap). That failed our check, as it did no better between like cases than predicting no change. On Si its +1/0 levels were on average 0.31 eV too low (28%), and its 0/−1 levels 0.13 eV too high (12%). On SiC those of a C adatom over a second-layer C, which may not be the measured centre, were 2.01 eV too high (62%). Against 46 measured levels of main-group defects in bulk crystals, placed in the middle of such stacks' channels, HSE06 gave a value for 43, and was 0.13 eV off on average (7% of the gap). That missed our marks, but beat predicting no change between like cases. Against 24 measured levels of transition metals placed likewise, HSE06 was 0.18 eV off on average (13% of the gap). That passed our check. Against 9 measured levels in insulators, which are less surely assigned, HSE06 gave a value for 7, and was 0.54 eV off on average (8% of the insulator's calculated gap), mostly too low. That missed our marks, but beat predicting no change between like cases. Against 36 measured valence offsets at insulators, HSE06 was 0.73 eV off on average (36% of their size), mostly too low. That missed our marks, but beat predicting no change between like cases. HSE06's isotropic hyperfine couplings were a median of 22% from 9 measured ones. That missed our marks, but beat predicting no change between like cases."], "members": [{"member": "0%: interstitial H, 0.9 Å into the amorphous SiO₂ from interface 1, orthorhombic HfO₂(100) under amorphous SiO₂ (started beside O233), from the valence edge of orthorhombic HfO₂", "note": "In HSE06's charge 0 the H is no atom or hydride, but still a proton on an anion, and each electron beyond charge +1 lies on the stack's own atoms beside it.", "HSE06": 2.05, "HISS": 2.1, "r²SCAN": 2.08}, {"member": "50%: interstitial H, 0.9 Å into the amorphous SiO₂ from interface 1, orthorhombic Hf₀.₅Zr₀.₅O₂(100) under amorphous SiO₂ (started beside O233), from the valence edge of orthorhombic Hf₀.₅Zr₀.₅O₂", "note": "In HSE06's charge 0 the H is no atom or hydride, but still a proton on an anion, and each electron beyond charge +1 lies on the stack's own atoms beside it.", "HSE06": 1.77, "HISS": 1.78, "r²SCAN": 1.8}], "agreement": {"margin": 0.05, "all methods": {"on_each_member's_sign": {"agree": 2, "disagree": 0}, "on_each_pair's_order": {"agree": 1, "disagree": 0}}, "HISS against HSE06": {"on_each_member's_sign": {"agree": 2, "disagree": 0}, "on_each_pair's_order": {"agree": 1, "disagree": 0}, "mean_difference": 0.03, "mean_absolute_difference_as_percent_of_the_mean_size": 1.6, "mean_absolute_difference_in_changes_between_members_as_percent_of_their_mean_size": 14.3}, "r²SCAN against HSE06": {"on_each_member's_sign": {"agree": 2, "disagree": 0}, "on_each_pair's_order": {"agree": 1, "disagree": 0}, "mean_difference": 0.03, "mean_absolute_difference_as_percent_of_the_mean_size": 1.6, "mean_absolute_difference_in_changes_between_members_as_percent_of_their_mean_size": 0.0}}}, {"quantity": "the formation energy of charge +1, in eV, with atoms exchanged with their elements and the Fermi level at the valence edge that each member names", "methods_and_checks": ["Plane-wave PAW DFT, with waves that fade out about a cutoff of 510 eV and end at 561, the one k-point (¼, ¼, ¼) and 0.01 eV of Gaussian smearing. The meta-GGA r²SCAN and the screened hybrid HSE06 each relaxed all the atoms, at a fixed lattice. Each cell is a periodic stack of 200 to 350 atoms or so, and a charge's images are corrected for in a model of layered dielectrics. Each charge has the lowest form that a search found near that site with the charge kept at the defect. Where a level lies outside the stack's gap, one of its charges is only metastable, and may lie several eV over a form that gives its carrier to the bands. A layer's band edges are calculated apart, in the same functional on a k-mesh, and lined up by the potential at its inner atoms. They are the bulk material's, and lack a thin layer's confinement, though a monolayer's are those of the lone sheet. A crystal's have r²SCAN's shift from spin–orbit coupling, which nothing else has, and a glass's lie in the tails of its bands. Against 10 measured levels of dangling bonds at Si and SiC under SiO₂, HSE06 was 0.58 eV off on average (28% of the gap). That failed our check, as it did no better between like cases than predicting no change. On Si its +1/0 levels were on average 0.31 eV too low (28%), and its 0/−1 levels 0.13 eV too high (12%). On SiC those of a C adatom over a second-layer C, which may not be the measured centre, were 2.01 eV too high (62%). Against 46 measured levels of main-group defects in bulk crystals, placed in the middle of such stacks' channels, HSE06 gave a value for 43, and was 0.13 eV off on average (7% of the gap). That missed our marks, but beat predicting no change between like cases. Against 24 measured levels of transition metals placed likewise, HSE06 was 0.18 eV off on average (13% of the gap). That passed our check. Against 9 measured levels in insulators, which are less surely assigned, HSE06 gave a value for 7, and was 0.54 eV off on average (8% of the insulator's calculated gap), mostly too low. That missed our marks, but beat predicting no change between like cases. Against 36 measured valence offsets at insulators, HSE06 was 0.73 eV off on average (36% of their size), mostly too low. That missed our marks, but beat predicting no change between like cases. HSE06's isotropic hyperfine couplings were a median of 22% from 9 measured ones. That missed our marks, but beat predicting no change between like cases."], "members": [{"member": "0%: interstitial H, 1.5 Å into the amorphous SiO₂ from interface 1, orthorhombic HfO₂(100) under amorphous SiO₂ (started beside O233), from the valence edge of orthorhombic HfO₂", "note": "In HSE06's charge 0 the H is no atom or hydride, but still a proton on an anion, and each electron beyond charge +1 lies on the stack's own atoms beside it.", "HSE06": -3.72, "HISS": -4.43, "r²SCAN": -2.86}, {"member": "50%: interstitial H, 1.4 Å into the amorphous SiO₂ from interface 1, orthorhombic Hf₀.₅Zr₀.₅O₂(100) under amorphous SiO₂ (started beside O233), from the valence edge of orthorhombic Hf₀.₅Zr₀.₅O₂", "note": "In HSE06's charge 0 the H is no atom or hydride, but still a proton on an anion, and each electron beyond charge +1 lies on the stack's own atoms beside it.", "HSE06": -3.75, "HISS": -4.46, "r²SCAN": -2.91}], "agreement": {"margin": 0.05, "all methods": {"on_each_member's_sign": {"agree": 2, "disagree": 0}, "on_each_pair's_order": {"agree": 0, "disagree": 0, "too_close_to_tell": 1}}, "HISS against HSE06": {"on_each_member's_sign": {"agree": 2, "disagree": 0}, "on_each_pair's_order": {"agree": 0, "disagree": 0, "too_close_to_tell": 1}, "mean_difference": -0.71, "mean_absolute_difference_as_percent_of_the_mean_size": 19.0, "mean_absolute_difference_in_changes_between_members_as_percent_of_their_mean_size": null}, "r²SCAN against HSE06": {"on_each_member's_sign": {"agree": 2, "disagree": 0}, "on_each_pair's_order": {"agree": 0, "disagree": 0, "too_close_to_tell": 1}, "mean_difference": 0.85, "mean_absolute_difference_as_percent_of_the_mean_size": 22.8, "mean_absolute_difference_in_changes_between_members_as_percent_of_their_mean_size": null}}}, {"quantity": "the level +1/0, in eV over the valence edge that each member names", "methods_and_checks": ["Plane-wave PAW DFT, with waves that fade out about a cutoff of 510 eV and end at 561, the one k-point (¼, ¼, ¼) and 0.01 eV of Gaussian smearing. The meta-GGA r²SCAN and the screened hybrid HSE06 each relaxed all the atoms, at a fixed lattice. Each cell is a periodic stack of 200 to 350 atoms or so, and a charge's images are corrected for in a model of layered dielectrics. Each charge has the lowest form that a search found near that site with the charge kept at the defect. Where a level lies outside the stack's gap, one of its charges is only metastable, and may lie several eV over a form that gives its carrier to the bands. A layer's band edges are calculated apart, in the same functional on a k-mesh, and lined up by the potential at its inner atoms. They are the bulk material's, and lack a thin layer's confinement, though a monolayer's are those of the lone sheet. A crystal's have r²SCAN's shift from spin–orbit coupling, which nothing else has, and a glass's lie in the tails of its bands. Against 10 measured levels of dangling bonds at Si and SiC under SiO₂, HSE06 was 0.58 eV off on average (28% of the gap). That failed our check, as it did no better between like cases than predicting no change. On Si its +1/0 levels were on average 0.31 eV too low (28%), and its 0/−1 levels 0.13 eV too high (12%). On SiC those of a C adatom over a second-layer C, which may not be the measured centre, were 2.01 eV too high (62%). Against 46 measured levels of main-group defects in bulk crystals, placed in the middle of such stacks' channels, HSE06 gave a value for 43, and was 0.13 eV off on average (7% of the gap). That missed our marks, but beat predicting no change between like cases. Against 24 measured levels of transition metals placed likewise, HSE06 was 0.18 eV off on average (13% of the gap). That passed our check. Against 9 measured levels in insulators, which are less surely assigned, HSE06 gave a value for 7, and was 0.54 eV off on average (8% of the insulator's calculated gap), mostly too low. That missed our marks, but beat predicting no change between like cases. Against 36 measured valence offsets at insulators, HSE06 was 0.73 eV off on average (36% of their size), mostly too low. That missed our marks, but beat predicting no change between like cases. HSE06's isotropic hyperfine couplings were a median of 22% from 9 measured ones. That missed our marks, but beat predicting no change between like cases."], "members": [{"member": "0%: interstitial H, in charge +1, 1.5 Å into the amorphous SiO₂ from interface 1, orthorhombic HfO₂(100) under amorphous SiO₂; in charge 0, 0.9 Å into the amorphous SiO₂ from interface 1, orthorhombic HfO₂(100) under amorphous SiO₂ (started beside O233), from the valence edge of orthorhombic HfO₂", "note": "In HSE06 these two charges are never the lowest together. In HSE06's charge 0 the H is no atom or hydride, but still a proton on an anion, and each electron beyond charge +1 lies on the stack's own atoms beside it.", "HSE06": 5.77, "HISS": 6.54, "TASK": 5.42, "r²SCAN": 4.94}, {"member": "50%: interstitial H, in charge +1, 1.4 Å into the amorphous SiO₂ from interface 1, orthorhombic Hf₀.₅Zr₀.₅O₂(100) under amorphous SiO₂; in charge 0, 0.9 Å into the amorphous SiO₂ from interface 1, orthorhombic Hf₀.₅Zr₀.₅O₂(100) under amorphous SiO₂ (started beside O233), from the valence edge of orthorhombic Hf₀.₅Zr₀.₅O₂", "note": "In HSE06 these two charges are never the lowest together. In HSE06's charge 0 the H is no atom or hydride, but still a proton on an anion, and each electron beyond charge +1 lies on the stack's own atoms beside it.", "HSE06": 5.52, "HISS": 6.23, "TASK": 5.18, "r²SCAN": 4.71}], "agreement": {"margin": 0.05, "HISS against HSE06": {"on_each_member's_sign": {"agree": 2, "disagree": 0}, "on_each_pair's_order": {"agree": 1, "disagree": 0}, "mean_difference": 0.74, "mean_absolute_difference_as_percent_of_the_mean_size": 13.1, "mean_absolute_difference_in_changes_between_members_as_percent_of_their_mean_size": 24.0}, "TASK against HSE06": {"on_each_member's_sign": {"agree": 2, "disagree": 0}, "on_each_pair's_order": {"agree": 1, "disagree": 0}, "mean_difference": -0.345, "mean_absolute_difference_as_percent_of_the_mean_size": 6.1, "mean_absolute_difference_in_changes_between_members_as_percent_of_their_mean_size": 4.0}, "r²SCAN against HSE06": {"on_each_member's_sign": {"agree": 2, "disagree": 0}, "on_each_pair's_order": {"agree": 1, "disagree": 0}, "mean_difference": -0.82, "mean_absolute_difference_as_percent_of_the_mean_size": 14.5, "mean_absolute_difference_in_changes_between_members_as_percent_of_their_mean_size": 8.0}}}, {"quantity": "the level +1/−1, in eV over the valence edge that each member names", "methods_and_checks": ["Plane-wave PAW DFT, with waves that fade out about a cutoff of 510 eV and end at 561, the one k-point (¼, ¼, ¼) and 0.01 eV of Gaussian smearing. The meta-GGA r²SCAN and the screened hybrid HSE06 each relaxed all the atoms, at a fixed lattice. Each cell is a periodic stack of 200 to 350 atoms or so, and a charge's images are corrected for in a model of layered dielectrics. Each charge has the lowest form that a search found near that site with the charge kept at the defect. Where a level lies outside the stack's gap, one of its charges is only metastable, and may lie several eV over a form that gives its carrier to the bands. A layer's band edges are calculated apart, in the same functional on a k-mesh, and lined up by the potential at its inner atoms. They are the bulk material's, and lack a thin layer's confinement, though a monolayer's are those of the lone sheet. A crystal's have r²SCAN's shift from spin–orbit coupling, which nothing else has, and a glass's lie in the tails of its bands. Against 10 measured levels of dangling bonds at Si and SiC under SiO₂, HSE06 was 0.58 eV off on average (28% of the gap). That failed our check, as it did no better between like cases than predicting no change. On Si its +1/0 levels were on average 0.31 eV too low (28%), and its 0/−1 levels 0.13 eV too high (12%). On SiC those of a C adatom over a second-layer C, which may not be the measured centre, were 2.01 eV too high (62%). Against 46 measured levels of main-group defects in bulk crystals, placed in the middle of such stacks' channels, HSE06 gave a value for 43, and was 0.13 eV off on average (7% of the gap). That missed our marks, but beat predicting no change between like cases. Against 24 measured levels of transition metals placed likewise, HSE06 was 0.18 eV off on average (13% of the gap). That passed our check. Against 9 measured levels in insulators, which are less surely assigned, HSE06 gave a value for 7, and was 0.54 eV off on average (8% of the insulator's calculated gap), mostly too low. That missed our marks, but beat predicting no change between like cases. Against 36 measured valence offsets at insulators, HSE06 was 0.73 eV off on average (36% of their size), mostly too low. That missed our marks, but beat predicting no change between like cases. HSE06's isotropic hyperfine couplings were a median of 22% from 9 measured ones. That missed our marks, but beat predicting no change between like cases."], "members": [{"member": "0%: interstitial H, in charge +1, 1.5 Å into the amorphous SiO₂ from interface 1, orthorhombic HfO₂(100) under amorphous SiO₂; in charge −1, 0.7 Å into the amorphous SiO₂ from interface 1, orthorhombic HfO₂(100) under amorphous SiO₂ (started beside O233), from the valence edge of orthorhombic HfO₂", "note": "In HSE06's charge 0 the H is no atom or hydride, but still a proton on an anion, and each electron beyond charge +1 lies on the stack's own atoms beside it.", "HSE06": 4.01, "HISS": 4.7, "TASK": 3.34, "r²SCAN": 3.13}, {"member": "50%: interstitial H, in charge +1, 1.4 Å into the amorphous SiO₂ from interface 1, orthorhombic Hf₀.₅Zr₀.₅O₂(100) under amorphous SiO₂; in charge −1, 0.7 Å into the amorphous SiO₂ from interface 1, orthorhombic Hf₀.₅Zr₀.₅O₂(100) under amorphous SiO₂ (started beside O233), from the valence edge of orthorhombic Hf₀.₅Zr₀.₅O₂", "note": "In HSE06's charge 0 the H is no atom or hydride, but still a proton on an anion, and each electron beyond charge +1 lies on the stack's own atoms beside it.", "HSE06": 4.04, "HISS": 4.73, "TASK": 3.36, "r²SCAN": 3.18}], "agreement": {"margin": 0.05, "HISS against HSE06": {"on_each_member's_sign": {"agree": 2, "disagree": 0}, "on_each_pair's_order": {"agree": 0, "disagree": 0, "too_close_to_tell": 1}, "mean_difference": 0.69, "mean_absolute_difference_as_percent_of_the_mean_size": 17.1, "mean_absolute_difference_in_changes_between_members_as_percent_of_their_mean_size": null}, "TASK against HSE06": {"on_each_member's_sign": {"agree": 2, "disagree": 0}, "on_each_pair's_order": {"agree": 0, "disagree": 0, "too_close_to_tell": 1}, "mean_difference": -0.675, "mean_absolute_difference_as_percent_of_the_mean_size": 16.8, "mean_absolute_difference_in_changes_between_members_as_percent_of_their_mean_size": null}, "r²SCAN against HSE06": {"on_each_member's_sign": {"agree": 2, "disagree": 0}, "on_each_pair's_order": {"agree": 0, "disagree": 0, "too_close_to_tell": 1}, "mean_difference": -0.87, "mean_absolute_difference_as_percent_of_the_mean_size": 21.6, "mean_absolute_difference_in_changes_between_members_as_percent_of_their_mean_size": null}}}, {"quantity": "the level 0/−1, in eV over the valence edge that each member names", "methods_and_checks": ["Plane-wave PAW DFT, with waves that fade out about a cutoff of 510 eV and end at 561, the one k-point (¼, ¼, ¼) and 0.01 eV of Gaussian smearing. The meta-GGA r²SCAN and the screened hybrid HSE06 each relaxed all the atoms, at a fixed lattice. Each cell is a periodic stack of 200 to 350 atoms or so, and a charge's images are corrected for in a model of layered dielectrics. Each charge has the lowest form that a search found near that site with the charge kept at the defect. Where a level lies outside the stack's gap, one of its charges is only metastable, and may lie several eV over a form that gives its carrier to the bands. A layer's band edges are calculated apart, in the same functional on a k-mesh, and lined up by the potential at its inner atoms. They are the bulk material's, and lack a thin layer's confinement, though a monolayer's are those of the lone sheet. A crystal's have r²SCAN's shift from spin–orbit coupling, which nothing else has, and a glass's lie in the tails of its bands. Against 10 measured levels of dangling bonds at Si and SiC under SiO₂, HSE06 was 0.58 eV off on average (28% of the gap). That failed our check, as it did no better between like cases than predicting no change. On Si its +1/0 levels were on average 0.31 eV too low (28%), and its 0/−1 levels 0.13 eV too high (12%). On SiC those of a C adatom over a second-layer C, which may not be the measured centre, were 2.01 eV too high (62%). Against 46 measured levels of main-group defects in bulk crystals, placed in the middle of such stacks' channels, HSE06 gave a value for 43, and was 0.13 eV off on average (7% of the gap). That missed our marks, but beat predicting no change between like cases. Against 24 measured levels of transition metals placed likewise, HSE06 was 0.18 eV off on average (13% of the gap). That passed our check. Against 9 measured levels in insulators, which are less surely assigned, HSE06 gave a value for 7, and was 0.54 eV off on average (8% of the insulator's calculated gap), mostly too low. That missed our marks, but beat predicting no change between like cases. Against 36 measured valence offsets at insulators, HSE06 was 0.73 eV off on average (36% of their size), mostly too low. That missed our marks, but beat predicting no change between like cases. HSE06's isotropic hyperfine couplings were a median of 22% from 9 measured ones. That missed our marks, but beat predicting no change between like cases."], "members": [{"member": "0%: interstitial H, in charge 0, 0.9 Å into the amorphous SiO₂ from interface 1, orthorhombic HfO₂(100) under amorphous SiO₂; in charge −1, 0.7 Å into the amorphous SiO₂ from interface 1, orthorhombic HfO₂(100) under amorphous SiO₂ (started beside O233), from the valence edge of orthorhombic HfO₂", "note": "In HSE06 these two charges are never the lowest together. In HSE06's charge 0 the H is no atom or hydride, but still a proton on an anion, and each electron beyond charge +1 lies on the stack's own atoms beside it.", "HSE06": 2.25, "HISS": 2.87, "TASK": 1.26, "r²SCAN": 1.33}, {"member": "50%: interstitial H, in charge 0, 0.9 Å into the amorphous SiO₂ from interface 1, orthorhombic Hf₀.₅Zr₀.₅O₂(100) under amorphous SiO₂; in charge −1, 0.7 Å into the amorphous SiO₂ from interface 1, orthorhombic Hf₀.₅Zr₀.₅O₂(100) under amorphous SiO₂ (started beside O233), from the valence edge of orthorhombic Hf₀.₅Zr₀.₅O₂", "note": "In HSE06 these two charges are never the lowest together. In HSE06's charge 0 the H is no atom or hydride, but still a proton on an anion, and each electron beyond charge +1 lies on the stack's own atoms beside it.", "HSE06": 2.56, "HISS": 3.23, "TASK": 1.55, "r²SCAN": 1.66}], "agreement": {"margin": 0.05, "HISS against HSE06": {"on_each_member's_sign": {"agree": 2, "disagree": 0}, "on_each_pair's_order": {"agree": 1, "disagree": 0}, "mean_difference": 0.645, "mean_absolute_difference_as_percent_of_the_mean_size": 26.8, "mean_absolute_difference_in_changes_between_members_as_percent_of_their_mean_size": 16.1}, "TASK against HSE06": {"on_each_member's_sign": {"agree": 2, "disagree": 0}, "on_each_pair's_order": {"agree": 1, "disagree": 0}, "mean_difference": -1.0, "mean_absolute_difference_as_percent_of_the_mean_size": 41.6, "mean_absolute_difference_in_changes_between_members_as_percent_of_their_mean_size": 6.5}, "r²SCAN against HSE06": {"on_each_member's_sign": {"agree": 2, "disagree": 0}, "on_each_pair's_order": {"agree": 1, "disagree": 0}, "mean_difference": -0.91, "mean_absolute_difference_as_percent_of_the_mean_size": 37.8, "mean_absolute_difference_in_changes_between_members_as_percent_of_their_mean_size": 6.5}}}]}